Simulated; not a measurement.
{"formula": "Li2AtBr", "space_group": "P3m1", "property": "spin–orbit splittings at the band edges", "method": {"name": "r²SCAN with spin–orbit coupling", "program": "dft", "known_error": "In our tests on 11 semiconductors with no atom heavier than tellurium, r²SCAN's split-off energies were typically 5% under the measured ones (in Carrier and Wei, arXiv:cond-mat/0403409), while its gaps are usually too narrow, and its spin splittings have had only one test against measurement (Sakano et al., arXiv:1205.3005)."}, "notes": ["The bands, and so the gap, were made self-consistent with spin–orbit coupling, with no atom moved.", "The remaining notes are on the crystal's structure and ground state.", "Nearly all the compounds of At from which the hull is built are copies of like elements' compounds, so a missing competing phase is likelier than usual.", "Spin–orbit coupling, left out unless a result names it, is strong in At. In our r²SCAN tests it raised four astatides' formation energies by 0.2 eV per At atom, lowered KAtF₄'s by as much, and narrowed the astatides' gaps by up to 0.9 eV.", "The gap in r²SCAN+rVV10 is typically 20 to 30% too narrow, by our tests.", "With spin–orbit coupling a gap in r²SCAN+rVV10 is usually too narrow, so it needn't be nearer the real one than the gap without."], "structure": {"cell": {"a": 4.402, "c": 7.09}, "sites": [["Li", "1a", 0, 0, 0], ["Li", "1b", "1/3", "2/3", 0.4326], ["At", "1a", 0, 0, 0.5919], ["Br", "1b", "1/3", "2/3", 0.0816]], "relaxed_in": "r²SCAN+rVV10", "starting_structure": "a guess, made by putting other elements into another crystal's structure, with its cell estimated from like compounds, by learned potentials and a fit to DFT's volumes"}, "values": {"r²SCAN_gap_without_the_coupling_eV": 3.77, "r²SCAN_gap_with_the_coupling_eV": 2.87, "valence_top_at": "Γ", "conduction_bottom_at": "Γ", "valence_spin_splitting_meV": 0, "valence_spin_splitting_coefficient_α_eV_Å": "under 0.05", "conduction_spin_splitting_meV": 0, "conduction_spin_splitting_coefficient_α_eV_Å": 0.08}, "ground_state": {"method": "r²SCAN+rVV10", "program": "dft", "energy_above_hull_meV_per_atom": 34, "magnetic_order": "none"}, "notes_on_the_results": {"notes": ["Without the coupling, the valence edge at Γ has three levels within 806 meV. With it, the second pair of levels there lies 762 meV lower than the first, and the third 2.79 eV lower. The closest fit to one threefold level has a split-off energy of 2.31 eV. That doesn't count as a value, since levels so far apart may be unrelated, and fit by chance.", "Without the coupling, the conduction edge isn't a threefold level that lies clear of the other bands, so it gets no split-off energy.", "Spins at the valence edge: the band's two branches lie within 1 meV of each other. Near Γ they have no splitting that is linear in k, or one with a coefficient under 0.05 eV Å.", "Spins at the conduction edge: the band's two branches lie within 1 meV of each other. Near Γ they part by 2αk, with a linear coefficient α of 0.08 eV Å across [0 0 1] and next to nothing along it. The spins circle round the point at right angles to k, in Rashba's pattern. Their component along any one axis makes up at most 50% of their squared length, with each direction of k weighted by its splitting squared. Rashba's pattern makes up 100% of the spins' squared length, with the same weights."]}, "run_times": {"this_property": ["r²SCAN single point, 2 runs (4 atoms): 4 s (100 k-points) and 9 s (450 k-points) on 4 vCPUs (Intel Xeon).", "r²SCAN single point with band energies, 2 runs (4 atoms, 100 k-points): 6 s (bands at 7 k-points) and 9 s (bands at 68 k-points) on 4 vCPUs (Intel Xeon).", "r²SCAN+SOC single point with band energies (4 atoms, 100 k-points, with a search for the band edges over many further k-points): 18 s on 16 vCPUs (Intel Xeon).", "Together these used 6.7 vCPU-minutes."]}}